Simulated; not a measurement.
{"film": "MoSi2", "face": "tetragonal MoSi₂(112)", "precursor": "MoO2Cl2", "co_reactants": ["Si2H6"], "about": "A calculated cycle of thermal atomic layer deposition (ALD), in growth on one face of the film itself, so it says nothing of nucleation on another material. Its values are calculated, and use a measurement only where they say so. The precursor and the process may never have been tried, and volatility wasn't calculated. * marks an adsorbed species, (g) a gas and (s) a solid. Formulas show which atoms are joined, and no multiple bonds.", "caveat": "In rev-vdW-DF2's tests of this slab with Cl, CO and an adatom, a finer k-mesh than the energies' moved an energy of adsorption by up to 0.02 eV (1.8%), a wider cell (where the site was the same) by 0.03 eV (2.3%), and more held layers by 0.09 eV (7.4%), where the percentages are of those energies' mean size. Its outer atoms shift off their symmetric places, in patterns that lie within 0.02 eV a cell of one another. The film is taken to be this form of the crystal, though it may grow in another, or be amorphous.", "series": ["Thermal ALD on tetragonal MoSi₂(112) with Si2H6, in which the metal's precursor changes", "Thermal ALD on tetragonal MoSi₂(112) from MoO2Cl2, in which the co-reactant changes", "Thermal ALD from MoO2Cl2 and Si2H6, in which the film or its face changes"], "conditions": "MoO2Cl2 at 10 Pa for 2 s, then Si2H6 at 100 Pa for 10 s, each followed by 5 s in vacuum.", "method": {"slab": "The slab was cut from the crystal at rev-vdW-DF2's lattice (a = 3.215, c = 7.867 Å), and is 8.3 Å thick, with its lowest 57% of atoms held and Si outermost. In rev-vdW-DF2 it had the lowest surface energy of 19 endings of 9 low-index faces that aren't polar, each in its smallest cell, at chemical potentials midway between those of the film's equilibria with its two neighbouring solids.", "dft": "Plane-wave PAW DFT in our DFT code. Each adsorbed fragment and each step was calculated alone on a slab about 11 to 14 Å wide. Learned potentials proposed poses and paths, and rev-vdW-DF2 gave the structures and the adsorbates' harmonic vibrations. r²SCAN+rVV10, optB88-vdW and RPBE are single points on those. optB88-vdW is close kin to rev-vdW-DF2, so their agreement shows little. RPBE has no dispersion, and can leave a molecule unbound on those structures, which acts as a false barrier to its landing, so its kinetics means little for bulky precursors.", "network": "The steps were listed by rule: the loss of each ligand, the scissions of small fragments, chosen transfers of H and of ligands, and the ways to volatile products. A step outside that list may be faster. A metal complex or silane that any of our cycles doses is taken only in the pose in which it lands, even where a step makes it on the face. Some have a form that is lower by 0.2 to about 2 eV, so such a step can be far too slow.", "rates": "Harmonic transition-state theory, on the adsorbates' own modes less a saddle's lowest, with those under 50 cm⁻¹ raised to that, and ideal gases with their full entropy. There's no tunnelling, and equivalent paths count once. Diffusion and a molecule's landing in its adsorbed state are assumed to have no barrier. An atom joins or leaves a solid, with no barrier, as a bare adatom. On a flat face a lone one usually lies well above the solid, so the last ligand may leave more easily at a real step or island. A metal atom can also do so with one of the face's O, as at a kink, and in a further run with one halogen. Either can give etching, which may or may not be real. Where DFT's layers of a compound film's own elements, or of Al or Zn, gather into islands, atoms also pass straight between those and the solids, which can speed etching as well as growth, though a step's values are a lone adatom's. Other atoms first have to leave theirs.", "simulation": "Our own mean-field rate equations, with 15 sites a nm² and nothing fitted to measurements, ran from the clean face for up to 100 cycles. Residues can go on building up for thousands, so even a growth that isn't marked as still changing may later fall, or stop. By-products never return, one with a metal, Si or B but no C or H leaves no faster than its vapour pressure in that functional allows (where it isn't also a reactant, and the calculated solids and 100 Pa of O2 can make it up; RPBE's is often many powers of ten above the others', and can give false etching), and the face keeps its structure. In a cycle, residues stay on top and block the face, and a solid that their chemical potentials favour is only noted. The precursor was also run by itself, on the steps that all its cycles on this face share, and once more with its metal's carbides, nitrides, oxides and phosphides free to grow and one atomic layer of the film within reach. Any carbon of its own can also become graphite, with no barrier, in a third such run, and in no other. In those three its own O, and its N except on a nitride, are crowded as its other fragments are. No other solid has a surface of its own, so the model can miss the growth of an oxide that ends a real window. The cycles ended sooner only where they repeated exactly, or were very slow to integrate. Any others are marked as still changing if their deposit varied by over 5% plus 0.005 atoms a nm² in the last 30, unless they swing. A swing's mean can depend on the time steps. The metal and each calculated compound of the film's two elements can grow, with no barrier to nucleation or to mixing, though a bare metal atom reaches a compound only through its pure solid, and one atomic layer of the earlier film can react in each cycle, or in the whole of a reactant's run by itself. Many windows rest on that depth. Si or B that nothing takes up stays adsorbed, so its dose limits itself by assumption. Bare foreign adatoms that are under 1e-20 a site name no solid, unless the face also holds islands of them, or bare carbon chains.", "crowding": "A fragment's binding weakens as in DFT's layers of it, or of one with the same two or more atoms other than H, and steeply beyond the densest, which a small cell can make too sharp for a large ligand. Any other, and NH3, is raised by the layer's spreading pressure times its van der Waals footprint, and if it's volatile by at most its binding. Any attraction in DFT's layers is left out, unless single atoms gather into islands. A gas with a calculated vapour pressure counts as volatile above 1e-4 Pa, a sharp switch that can itself start or stop the growth. Only this cycle's own layers lend their curves, so another cycle on this face may crowd the same fragment differently. A molecule that may lie on top of the layer takes almost no room, so one that evaporates slowly can pile up past a layer. A metal complex's saddle is raised as its reactants are, and any other by the mean of its two sides. There are no hydrogen bonds between unlike species, so NH3 and H2O are hindered too much. In 5678 of our rev-vdW-DF2 calculations of a fragment or a saddle in a layer of another, made after this rule was chosen, the mean rise was 0.52 eV, and 0.80 eV by this rule, whose mean error was 0.50 eV (77% of the rises' mean size). 40% of those layers were of O, CO, Cl or F, and 75% on pure metals. A full layer can jam, since a step's products need their whole size in it, which can give a false lack of growth. Growth can be very sensitive to those sizes: making one residue 7% smaller cut one cycle's a hundredfold, and giving fragments that differ only in H their own sizes, in place of one, moved some onsets by over 200 K, in several functionals alike. The model also assumes that H crowds only H, that bare metal atoms crowd only each other, that a co-reactant's own O, N, halogen, Si, B, Al or Zn species crowd only each other (but for O beside a halide or oxide precursor), and that all the rest crowd each other. In DFT's layers those groups do crowd each other. The assumption stands in for a real layer's defects and for reactions on top of it, so the groups' amounts can add up to more than a real face holds. One further run has a single group."}, "checks_against_measurements": ["This model missed our pass mark against published processes (70% of each outcome right, and temperatures within 50 K, better than guessing their median and 75% in order). So did an earlier version, whose cases guided its changes. It ran at its own doses, on flat faces, and is fitted to no case, but wasn't built blind to any. Growth counted, self-limited or not, at any temperature that the paper tried, unless one foreign solid stayed favoured. The figures are rev-vdW-DF2's. Its new cases are too few for a pass. Of 6 processes that grew the metal, it grew it in 3, but all of those are just old cases with one more dose. In 6 that grew an oxide or a nitride, it grew no metal, but nothing else either. For 7 precursors, its temperatures of decomposition were a mean 219 K from the published ones (42% of the absolute temperature; +162 K with its sign), or 120 K (23%; +40 K) if their carbon can become graphite, against 85 K for guessing their median. Many of the published ones are only upper bounds, and one is disputed. On the old cases, which are no test of the changes, it grew the metal in 19 of the 24 that did (RPBE in 4, and rev-vdW-DF2 in 2 if every adsorbate crowds every other), and wrongly in 3 of the 11 that didn't. It was off by 78 K (16%; +58 K) in 18 lowest reported temperatures of growth, against 47 K for guessing, and by 267 K (50%; +255 K) in 8 of decomposition, or 126 K (24%; +37 K) with graphite, against 86 K. Temperatures outside 50 to 650 °C count as those ends, and without graphite 9 of the 15 precursors didn't decompose below 650 °C. Most of the processes that grew the metal burn the ligands of Ru, Rh or Ir, and none confirms the model's growth from a chloride, or of a silicide or an aluminide.", "Against the tabulated enthalpies of 26 whole reactions of 12 precursors (halides, carbonyls and RuO₄), for each molecule of precursor, the mean absolute error was 1.57 eV (47% of the mean size) in rev-vdW-DF2, 1.59 (47%) in r²SCAN+rVV10, 1.94 (57%) in optB88-vdW and 1.76 (52%) in RPBE. Every one was too far uphill in every method, so the methods' spread doesn't show this error. VASP repeated three of them in all but RPBE, and was a further 0.05 to 0.36 eV uphill (2% to 13% of the error). In rev-vdW-DF2, 93 differences between them of over 0.3 eV (5.1 on average) were 15% off, and 95% had the right sign. So rev-vdW-DF2 missed our pass mark (0.5 eV and 15%). For 3 that burn two precursors' ligands, the mean absolute error was 5.53 eV (8.9% of the mean size) in rev-vdW-DF2, 4.46 (7.1%) in r²SCAN+rVV10, 5.67 (9.1%) in optB88-vdW and 4.88 (7.8%) in RPBE. So rev-vdW-DF2 missed our pass mark (the same).", "Against 15 barriers of small molecules on Ru, Rh, Ir and NiAl, derived from measurements (three are those of functionals that match molecular beams, one of them RPBE), the mean absolute error was 0.41 eV (46% of the mean size) in rev-vdW-DF2, 0.50 (55%) in r²SCAN+rVV10, 0.35 (39%) in optB88-vdW and 0.16 (18%) in RPBE. On average rev-vdW-DF2 put the 7 from the gas 0.56 eV (77%) too low, the 5 splittings on the surface 0.29 eV (31%) too low and the 3 recombinations 0.28 eV (22%) too high. In rev-vdW-DF2, 29 differences between them of over 0.2 eV (0.87 on average) were 58% off, and 86% had the right sign. So rev-vdW-DF2 missed our pass mark (0.2 eV and 25%, with differences under 50% off and 85% right in sign). RPBE met it. Trends between faces are barely tested. No measured case had a halogen, a precursor or a large ligand, or was on Mo or a silicide.", "Against 9 binding energies of H, O and small molecules on Ru, Rh and Ir, derived from measurements, the mean absolute error was 0.33 eV (29% of the mean size) in rev-vdW-DF2, 0.49 (43%) in r²SCAN+rVV10, 0.33 (29%) in optB88-vdW and 0.29 (25%) in RPBE. In rev-vdW-DF2, all of them were too strong. RPBE's error is mostly that of NH₃ and two alkanes, which it binds too weakly or not at all. In rev-vdW-DF2, 7 differences between them of over 0.2 eV (0.61 on average) were 25% off, and 100% had the right sign. So rev-vdW-DF2 missed our pass mark (0.2 eV and 25%, with differences under 50% off and 85% right in sign). Trends between faces are barely tested. No measured case had a halogen, a precursor or a large ligand, or was on Mo or a compound."], "this_network": {"fragments": 47, "steps": {"with a saddle": 65, "with no saddle on their lowest proposed path": 4, "with an estimated top": 3, "dropped, since a fragment of theirs falls apart by itself": 1, "left out for want of a value": 1}, "layers": 9, "left_out": ["MoO(OH)Cl2* + H* → MoOCl2* + H2O*"]}, "how_steps_are_given": "Each functional's list is the reaction energy and the barrier (electronic, in eV), and log10 of the rate constant per second at 200, 300 and 400 °C. All are for the bare face, and count from reactants that lie apart, so crowding changes them. A rate is the constant times each reactant's coverage, and a landing's is for one site at its dose's pressure. The bonds and the prefactor are rev-vdW-DF2's, and the prefactor goes with the electronic barrier at 300 °C. The lists of fastest steps rank only scissions, chosen transfers and desorption, and not additions or most other reverse steps, which may be faster.", "cycle": {"simulation": "rev-vdW-DF2's at 575 °C", "outcome": "self-limited growth, with solid SiO2 favoured", "its last cycle's balance for each Mo atom, to two figures, without traces but with side reactions, which an endless supply of gas can make huge": "1.1 MoO2Cl2(g) + 2.5 Si2H6(g) → MoSi2(s) + 0.046 MoOCl2(g) + 0.051 MoO2Cl(g) + SiCl2(g) + 2 SiO(g) + 7.6 H2(g)", "route": "One closed route along that cycle's net flows, for one unit of MoSi2. Others run beside it, so its net reaction needn't be the balance.", "net": {"reaction": "MoO2Cl2(g) + 5/2 Si2H6(g) → MoSi2(s) + SiCl2(g) + 2 SiO(g) + 15/2 H2(g)", "electronic energy, and free energy at 200, 300 and 400 °C with each gas at 1 bar, in eV": {"rev-vdW-DF2": [0.83, -3.32, -4.1, -4.88], "r²SCAN+rVV10": [1.76, -2.39, -3.17, -3.96], "optB88-vdW": [1.34, -2.81, -3.59, -4.38], "RPBE": [1.68, -2.47, -3.25, -4.04]}, "agreement": "The functionals agree on the sign at 300 °C, where they differ by up to 0.93 eV, or 26% of its mean size.", "by_other_methods": {"about": "Enthalpy at 298 K, partly from measurement. The gases and the solid's free atoms are in each method, in Gaussians, with rev-vdW-DF2's vibrations. The atoms condense by their elements' measured enthalpies of sublimation (CRC Handbook, 2000), and a compound forms from its elements in rev-vdW-DF2. It has no spin–orbit coupling, whose lowering of a heavy atom would put deposition further downhill. No rate or simulation uses it. Against the tabulated enthalpies of 12 reductions of gaseous halides and oxides by H₂, the mean absolute error was 0.46 eV (20% of the mean size) in ωB97M-V, 0.55 (23%) in ωB97M(2) and 0.35 (15%) in CCSD(T). So ωB97M-V missed our pass mark (0.5 eV and 15%). On the 26 reactions by which the slabs' methods were checked, the mean absolute error was 0.72 eV (21% of the mean size) in ωB97M-V, 0.85 (25%) in ωB97M(2) and 0.32 (9.4%) in CCSD(T). On the 3 that burn ligands, the mean absolute error was 1.68 eV (2.7% of the mean size) in ωB97M-V, 1.68 (2.7%) in ωB97M(2) and 0.32 (2.1%) in CCSD(T) (on the 1 that gave a value). No scored case had Rh or Ir.", "enthalpy_at_25_°C_eV": {"CCSD(T)": -0.59, "ωB97M-V": -0.99, "ωB97M(2)": -0.08}}}, "doses": [{"dose": "MoO2Cl2", "sum": "MoO2Cl2(g) + 3 Si* → MoSi2(s) + SiCl2(g) + 2 O*", "steps": [{"step": "MoO2Cl2(g) → MoO2Cl2*", "rev-vdW-DF2": [-2.96, 0.0, 3.8, 3.7, 3.7], "r²SCAN+rVV10": [-3.25, 0.0, 3.8, 3.7, 3.7], "optB88-vdW": [-3.02, 0.0, 3.8, 3.7, 3.7], "RPBE": [-1.4, 0.0, 3.8, 3.7, 3.7]}, {"step": "MoO2Cl2* → MoO2Cl* + Cl*", "rev-vdW-DF2": [-1.05, 0.19, 10.9, 11.2, 11.4], "r²SCAN+rVV10": [-1.29, 0.0, 13.0, 13.0, 13.0], "optB88-vdW": [-0.99, 0.22, 10.5, 10.9, 11.2], "RPBE": [-1.35, 0.19, 10.8, 11.1, 11.4], "bonds_at_the_saddle": "Mo–Cl 3.00 Å", "log10_prefactor": 12.8}, {"step": "MoO2Cl* → MoO2* + Cl*", "rev-vdW-DF2": [-0.28, 0.35, 8.7, 9.4, 9.8], "r²SCAN+rVV10": [-0.41, 0.42, 8.0, 8.8, 9.3], "optB88-vdW": [-0.27, 0.36, 8.6, 9.2, 9.7], "RPBE": [-0.44, 0.38, 8.4, 9.1, 9.6], "bonds_at_the_saddle": "Mo–Cl 2.77 Å", "log10_prefactor": 12.4}, {"step": "MoO2* → MoO* + O*", "rev-vdW-DF2": [0.28, 1.18, 0.2, 2.4, 3.9], "r²SCAN+rVV10": [0.42, 1.35, -1.7, 0.8, 2.6], "optB88-vdW": [0.26, 1.17, 0.2, 2.4, 3.9], "RPBE": [0.41, 1.38, -2.0, 0.6, 2.4], "bonds_at_the_saddle": "Mo–O 2.21 Å", "log10_prefactor": 12.7}, {"step": "MoO* → Mo(s) + O*, as at a kink, with no saddle by assumption", "reaction_energy_eV": {"rev-vdW-DF2": -0.27, "r²SCAN+rVV10": -0.16, "optB88-vdW": -0.31, "RPBE": 0.09}}, {"step": "1/2 Mo(s) + Si* → 1/2 MoSi2(s)", "times": "2", "reaction_energy_eV": {"rev-vdW-DF2": -0.72, "r²SCAN+rVV10": -0.85, "optB88-vdW": -0.66, "RPBE": -0.72}}, {"step": "Cl* + Si* → SiCl*", "rev-vdW-DF2": [0.59, 0.89, 3.0, 4.7, 5.8], "r²SCAN+rVV10": [0.56, 1.07, 1.0, 3.0, 4.4], "optB88-vdW": [0.61, 0.84, 3.6, 5.1, 6.2], "RPBE": [0.62, 0.97, 2.2, 4.0, 5.2], "bonds_at_the_saddle": "Si–Cl 2.22 Å", "log10_prefactor": 12.5}, {"step": "SiCl* + Cl* → SiCl2*", "rev-vdW-DF2": [0.26, 0.56, 6.3, 7.3, 8.1], "r²SCAN+rVV10": [0.31, 0.68, 5.0, 6.3, 7.1], "optB88-vdW": [0.18, 0.5, 6.9, 7.8, 8.5], "RPBE": [0.37, 0.69, 4.9, 6.2, 7.1], "bonds_at_the_saddle": "Cl–Si 2.32 Å", "log10_prefactor": 12.2}, {"step": "SiCl2* → SiCl2(g)", "rev-vdW-DF2": [2.14, 2.14, -4.7, -1.0, 1.7], "r²SCAN+rVV10": [2.51, 2.51, -8.7, -4.2, -1.1], "optB88-vdW": [2.11, 2.11, -4.4, -0.7, 1.8], "RPBE": [1.42, 1.42, 3.0, 5.4, 7.0], "log10_prefactor": 17.9}]}, {"dose": "Si2H6", "sum": "5/2 Si2H6(g) + 2 O* → 2 SiO(g) + 15/2 H2(g) + 3 Si*", "steps": [{"step": "Si2H6(g) → Si2H6*", "times": "5/2", "rev-vdW-DF2": [-0.39, 0.0, 5.0, 5.0, 4.9], "r²SCAN+rVV10": [-0.38, 0.0, 5.0, 5.0, 4.9], "optB88-vdW": [-0.46, 0.0, 5.0, 5.0, 4.9], "RPBE": [0.21, 0.21, 0.2, 0.8, 1.3]}, {"step": "Si2H6* → SiH3SiH2* + H*", "times": "5/2", "rev-vdW-DF2": [-1.16, 0.42, 8.3, 8.9, 9.4], "r²SCAN+rVV10": [-1.33, 0.43, 8.2, 8.8, 9.3], "optB88-vdW": [-1.14, 0.5, 7.4, 8.2, 8.8], "RPBE": [-1.17, 0.47, 7.7, 8.4, 9.0], "bonds_at_the_saddle": "Si–H 1.65 Å", "log10_prefactor": 12.6}, {"step": "SiH3SiH2* → SiH2* + SiH3*", "times": "5/2", "rev-vdW-DF2": [-0.49, 0.59, 6.3, 7.4, 8.2], "r²SCAN+rVV10": [-0.58, 0.6, 6.2, 7.3, 8.1], "optB88-vdW": [-0.42, 0.65, 5.6, 6.8, 7.7], "RPBE": [-0.38, 0.7, 5.2, 6.5, 7.4], "bonds_at_the_saddle": "Si–Si 2.40 Å", "log10_prefactor": 12.6}, {"step": "SiH3* → SiH2* + H*", "times": "5/2", "rev-vdW-DF2": [-0.35, 0.28, 8.9, 9.3, 9.6], "r²SCAN+rVV10": [-0.47, 0.24, 9.2, 9.6, 9.9], "optB88-vdW": [-0.28, 0.4, 7.5, 8.2, 8.7], "RPBE": [-0.2, 0.49, 6.6, 7.4, 8.0], "bonds_at_the_saddle": "Si–H 1.99 Å", "log10_prefactor": 11.7}, {"step": "SiH2* → SiH* + H*", "times": "5", "rev-vdW-DF2": [-0.22, 0.57, 6.9, 7.9, 8.6], "r²SCAN+rVV10": [-0.29, 0.65, 6.1, 7.3, 8.1], "optB88-vdW": [-0.13, 0.63, 6.4, 7.4, 8.2], "RPBE": [-0.25, 0.64, 6.2, 7.3, 8.1], "bonds_at_the_saddle": "Si–H 2.00 Å", "log10_prefactor": 13.0}, {"step": "SiH* → Si* + H*", "times": "5", "rev-vdW-DF2": [-0.4, 0.44, 8.8, 9.6, 10.1], "r²SCAN+rVV10": [-0.34, 0.53, 7.9, 8.8, 9.5], "optB88-vdW": [-0.42, 0.46, 8.6, 9.4, 10.0], "RPBE": [-0.44, 0.44, 8.8, 9.6, 10.1], "bonds_at_the_saddle": "Si–H 1.57 Å", "log10_prefactor": 13.4}, {"step": "Si* + O* → SiO*", "times": "2", "rev-vdW-DF2": [-0.06, 0.78, 4.6, 6.1, 7.1], "r²SCAN+rVV10": [-0.08, 0.9, 3.3, 4.9, 6.1], "optB88-vdW": [-0.05, 0.71, 5.3, 6.6, 7.6], "RPBE": [-0.17, 0.78, 4.5, 6.0, 7.0], "bonds_at_the_saddle": "O–Si 2.95 Å", "log10_prefactor": 12.9}, {"step": "SiO* → SiO(g)", "times": "2", "rev-vdW-DF2": [2.44, 2.44, -9.0, -4.6, -1.5], "r²SCAN+rVV10": [2.8, 2.8, -12.8, -7.7, -4.2], "optB88-vdW": [2.32, 2.32, -7.7, -3.5, -0.6], "RPBE": [1.97, 1.97, -4.0, -0.4, 2.0], "log10_prefactor": 16.9}, {"step": "2 H* → H2*", "times": "15/2", "rev-vdW-DF2": [0.98, 1.68, -3.9, -0.9, 1.2], "r²SCAN+rVV10": [1.19, 1.86, -5.8, -2.5, -0.1], "optB88-vdW": [1.0, 1.76, -4.7, -1.6, 0.6], "RPBE": [0.97, 1.75, -4.6, -1.5, 0.7], "bonds_at_the_saddle": "H–H 0.95 Å", "log10_prefactor": 13.8}, {"step": "H2* → H2(g)", "times": "15/2", "rev-vdW-DF2": [0.06, 0.06, 11.5, 11.4, 11.4], "r²SCAN+rVV10": [0.06, 0.06, 11.5, 11.5, 11.4], "optB88-vdW": [0.08, 0.08, 11.3, 11.3, 11.2], "RPBE": [-0.02, 0.0, 12.3, 12.1, 12.0], "log10_prefactor": 12.0}]}]}, "competing_reactions": {"fastest_steps_of_each_reactant_and_ligand": {"MoO2Cl2*": [{"step": "MoO2Cl2* → MoO2Cl* + Cl*", "values": "as above"}, {"step": "MoO2Cl2* → MoOCl2* + O*", "rev-vdW-DF2": [-0.43, 0.39, 8.9, 9.6, 10.1], "r²SCAN+rVV10": [-0.68, 0.17, 11.2, 11.5, 11.7], "optB88-vdW": [-0.37, 0.47, 8.1, 8.9, 9.5], "RPBE": [-0.33, 0.52, 7.5, 8.4, 9.1], "bonds_at_the_saddle": "Mo–O 2.59 Å", "log10_prefactor": 13.0}, {"step": "MoO2Cl2* + Si* → MoO2Cl* + SiCl*", "rev-vdW-DF2": [-0.47, 0.66, 5.9, 7.1, 8.0], "r²SCAN+rVV10": [-0.73, 0.57, 6.9, 7.9, 8.7], "optB88-vdW": [-0.38, 0.65, 6.0, 7.2, 8.1], "RPBE": [-0.73, 0.55, 7.2, 8.2, 8.9], "bonds_at_the_saddle": "Mo–Cl 2.43 Å, Cl–Si 2.97 Å", "log10_prefactor": 13.0}, {"step": "MoO2Cl2* → MoO2Cl2(g)", "rev-vdW-DF2": [2.96, 2.96, -12.6, -7.3, -3.5], "r²SCAN+rVV10": [3.25, 3.25, -15.6, -9.8, -5.7], "optB88-vdW": [3.02, 3.02, -13.2, -7.8, -4.0], "RPBE": [1.4, 1.4, 4.1, 6.5, 8.2], "log10_prefactor": 18.8}], "Si2H6*": [{"step": "Si2H6* → Si2H6(g)", "rev-vdW-DF2": [0.39, 0.39, 11.4, 12.0, 12.3], "r²SCAN+rVV10": [0.38, 0.38, 11.6, 12.1, 12.4], "optB88-vdW": [0.46, 0.46, 10.7, 11.3, 11.8], "RPBE": [-0.21, 0.0, 13.0, 13.1, 13.1], "log10_prefactor": 15.4}, {"step": "Si2H6* → SiH3SiH2* + H*", "values": "as above"}, {"step": "Si2H6* → 2 SiH3*", "note": "Its top is the highest of several saddles.", "rev-vdW-DF2": [-1.29, 0.57, 6.0, 7.0, 7.7], "r²SCAN+rVV10": [-1.45, 0.52, 6.5, 7.4, 8.1], "optB88-vdW": [-1.28, 0.67, 5.0, 6.2, 7.0], "RPBE": [-1.35, 0.73, 4.2, 5.6, 6.5], "bonds_at_the_saddle": "Si–Si 2.58 Å", "log10_prefactor": 12.0}]}, "the_precursor_alone": {"about": "One dose and purge of the precursor on the clean face at 400 °C, in rev-vdW-DF2's simulation.", "gases_given_off_less_taken_up_per_nm2": {"MoO2Cl2(g)": -8.1, "SiCl2(g)": 5.5, "MoOCl3(g)": 1.6, "MoCl4(g)": 0.04, "MoOCl2(g)": 0.011}, "left_on_each_nm2": {"O*": 14, "SiO*": 0.07}, "one_of_its_routes": "1/15 MoSi2(s) + MoO2Cl2(g) → 2/15 Mo3Si(s) + 2/3 MoOCl3(g) + 4/3 O*", "steps": [{"step": "MoO2Cl2(g) → MoO2Cl2*", "values": "as above"}, {"step": "MoO2Cl2* → MoO2Cl* + Cl*", "values": "as above"}, {"step": "MoO2Cl* → MoOCl* + O*", "rev-vdW-DF2": [-0.12, 0.87, 3.4, 5.0, 6.1], "r²SCAN+rVV10": [-0.14, 1.06, 1.4, 3.4, 4.7], "optB88-vdW": [-0.15, 0.85, 3.6, 5.2, 6.3], "RPBE": [-0.04, 0.99, 2.1, 4.0, 5.2], "bonds_at_the_saddle": "Mo–O 2.22 Å", "log10_prefactor": 12.7}, {"step": "MoOCl* → MoO* + Cl*", "times": "1/3", "rev-vdW-DF2": [0.13, 0.74, 4.8, 6.1, 7.1], "r²SCAN+rVV10": [0.14, 0.86, 3.5, 5.1, 6.2], "optB88-vdW": [0.14, 0.75, 4.7, 6.1, 7.1], "RPBE": [0.02, 0.74, 4.8, 6.1, 7.1], "bonds_at_the_saddle": "Mo–Cl 3.03 Å", "log10_prefactor": 12.7}, {"step": "MoOCl* + Cl* → MoOCl2*", "times": "2/3", "rev-vdW-DF2": [0.75, 0.89, 2.9, 4.5, 5.7], "r²SCAN+rVV10": [0.74, 0.88, 3.0, 4.6, 5.8], "optB88-vdW": [0.78, 0.88, 3.0, 4.6, 5.8], "RPBE": [1.07, 1.1, 0.6, 2.7, 4.1], "bonds_at_the_saddle": "Mo–Cl 3.20 Å", "log10_prefactor": 12.4}, {"step": "MoOCl2* + Cl* → MoOCl3*", "times": "2/3", "rev-vdW-DF2": [0.94, 0.98, 1.9, 3.7, 5.0], "r²SCAN+rVV10": [1.12, 1.14, 0.1, 2.2, 3.7], "optB88-vdW": [0.94, 0.95, 2.1, 3.9, 5.2], "RPBE": [1.19, 1.19, -0.3, 1.9, 3.5], "bonds_at_the_saddle": "Mo–Cl 3.07 Å", "log10_prefactor": 12.3}, {"step": "MoOCl3* → MoOCl3(g)", "times": "2/3", "rev-vdW-DF2": [3.14, 3.14, -13.4, -7.7, -3.8], "r²SCAN+rVV10": [3.37, 3.37, -15.8, -9.7, -5.5], "optB88-vdW": [3.08, 3.08, -12.7, -7.2, -3.3], "RPBE": [1.42, 1.42, 4.9, 7.4, 9.1], "log10_prefactor": 19.9}, {"step": "MoO* → Mo(s) + O*, as at a kink, with no saddle by assumption", "times": "1/3", "values": "as above"}, {"step": "3/4 Mo5Si3(s) → 5/4 Mo3Si(s) + Si*", "times": "0.1067", "reaction_energy_eV": {"rev-vdW-DF2": 0.75, "r²SCAN+rVV10": 0.87, "optB88-vdW": 0.73, "RPBE": 0.77}}, {"step": "1/2 Mo(s) + Si* → 1/2 MoSi2(s)", "times": "2/3", "values": "as above"}, {"step": "5/7 MoSi2(s) → 1/7 Mo5Si3(s) + Si*", "times": "0.56", "reaction_energy_eV": {"rev-vdW-DF2": 0.59, "r²SCAN+rVV10": 0.69, "optB88-vdW": 0.53, "RPBE": 0.58}}]}, "by_thermodynamics": {"about": "Each reactant's most favourable overall reaction by itself or with the film, whatever its rate, among the calculated solids and this network's gases, by rev-vdW-DF2's free energy at 300 °C.", "MoO2Cl2": {"reaction": "3/2 MoSi2(s) + MoO2Cl2(g) → 1/2 Mo5Si3(s) + SiO2(s) + 1/2 SiCl4(g)", "electronic energy, and free energy at 200, 300 and 400 °C with each gas at 1 bar, in eV": {"rev-vdW-DF2": [-4.23, -3.56, -3.43, -3.3], "r²SCAN+rVV10": [-4.87, -4.19, -4.06, -3.94], "optB88-vdW": [-4.54, -3.86, -3.73, -3.61], "RPBE": [-3.18, -2.5, -2.37, -2.25]}, "agreement": "The functionals agree on the sign at 300 °C, where they differ by up to 1.69 eV, or 50% of its mean size."}, "Si2H6": {"reaction": "Si2H6(g) → 2 Si(s) + 3 H2(g)", "electronic energy, and free energy at 200, 300 and 400 °C with each gas at 1 bar, in eV": {"rev-vdW-DF2": [-0.58, -1.56, -1.74, -1.92], "r²SCAN+rVV10": [-0.48, -1.46, -1.64, -1.82], "optB88-vdW": [-0.52, -1.49, -1.67, -1.86], "RPBE": [-0.12, -1.1, -1.28, -1.46]}, "agreement": "The functionals agree on the sign at 300 °C, where they differ by up to 0.46 eV, or 29% of its mean size."}}, "decomposition_in_the_gas": {"method": "Single points in Gaussian bases in our DFT code, on PBE0-D3(BJ) structures, for the single steps that a search with the learned potential OrbMol-v2 found likeliest. Saddles have transition-state theory's rates, and bonds that break without one a ceiling, from rejoining at every collision. The rates are for 10 Pa of the vapour in 100 Pa of N2, and are forward ones alone, so less is lost where the products rejoin. Surfaces, chains and routes of several steps aren't counted, and can be far faster. Against 5 measured rates of silanes' and aluminium alkyls' eliminations at high pressure, the rates were off by a mean factor of 18.1 in ωB97M-V, 19.8 in PBE0-D3(BJ) and 86.0 in r²SCAN-D4. As free-energy barriers, in ωB97M-V, 8 differences between them of over 0.2 eV (0.68 on average) were 29% off, and 100% had the right sign. So ωB97M-V missed our pass mark (tenfold, with differences under 50% off and 85% right in sign). No transition metal's rate was checked, nor the slowing at low pressure. These rates aren't in the simulation.", "MoO2Cl2": {"fastest_at_400_°C": "MoO2Cl2 → MoO2Cl + Cl", "log10 of a ceiling on the calculated channels' forward rate per second at 200, 300 and 400 °C": {"ωB97M-V": [-27.8, -20.4, -15.4], "PBE0-D3(BJ)": [-28.8, -21.3, -16.1], "r²SCAN-D4": [-30.6, -22.7, -17.2], "ωB97M(2)": [-29.0, -21.4, -16.2], "CCSD(T)": [-27.8, -20.5, -15.4]}}, "Si2H6": {"fastest_at_400_°C": "Si2H6 → SiH4 + SiH2", "doubts": ["Some of these results are doubtful; see the notes after them."], "log10 of the calculated channels' forward rate per second at 200, 300 and 400 °C": {"ωB97M-V": [-7.6, -3.8, -1.2], "PBE0-D3(BJ)": [-9.8, -5.4, -2.5], "r²SCAN-D4": [-9.9, -5.5, -2.6], "ωB97M(2)": [-8.0, -4.1, -1.5], "CCSD(T)": [-8.0, -4.1, -1.5]}, "notes_on_the_results": {"doubts": ["This molecule is one of the check's. At 327 °C and high pressure, ωB97M-V's rate for single molecules is 25 times too fast."]}}}}, "simulated_growth": {"about": "Simulated every 25 °C. Growth is the metal's atoms a nm² in the last cycle, and counts from 0.15. It's unlimited, as in chemical vapour deposition, if it's over 30 or if a dose of the precursor by itself still deposits over a quarter as much after 200 to 1,900 s of it, on the shared steps, which lack any traps or routes that this cycle's add. That deposit may then still be changing, by tenfold or more. What one reactant deposits otherwise is named at about that share, and etching is a net loss of the metal. Such rates assume an endless supply of gas. Self-limited growth needn't be saturated, since the cycle may clear the residues that stop a reactant by itself. A window is where growth is self-limited, the metal's share of the deposit is within 9 at.% of the film's, the precursor doesn't go on depositing with its residues, and no foreign solid is named. One is named only if it's favoured at the end of every dose (in unlimited growth, of the precursor's), among the elements and the incomplete set of compounds, nearly all binary, that were calculated. The face also has to hold over one atom a nm² of each of its foreign elements, even if only in whole ligands, so a solid may be favoured within a window too. Of several, the one that gains most for each of its atoms is named, though another may be more stable. All four functionals put every checked deposition from a halide, a carbonyl or RuO4 too far uphill, by about half of its enthalpy's mean size, so a lack of growth, or etching, may be false even where they agree.", "doubt": "SiO leaves as fast as its vapour pressure in the model allows at 550 to 650 °C in rev-vdW-DF2; 550 to 650 °C in optB88-vdW; 425 to 475 °C in RPBE. That rate is an upper bound, and the pressure can be several powers of ten off, so any etching, onset or end of growth there is unsure. Near or below the simulated amounts of O*, DFT's layers rebuild the face or react, so their saturation is unsure, and a real face may go on reacting.", "rev-vdW-DF2": {"outcomes": {"50 to 550 °C": "no growth of MoSi2, with solid SiO2 favoured", "575 to 625 °C": "self-limited growth, with solid SiO2 favoured", "650 °C": "self-limited growth, with solid SiO2 favoured; a dose converts or removes nearly all of the main solid within reach, so the amounts may depend on that assumed depth"}, "°C": [100, 150, 200, 250, 300, 350, 400], "Mo in a cycle": [0, 0, 0, 0, 0, 0, 0], "Si in a cycle": [0, 0, 0, 0, 0, 0, 0], "Mo from the precursor alone": [0.011, 0, 0, 0, 0, 0, 0], "still_changing_in_the_last_cycle": "75 to 100 and 200 °C", "earlier_cycles_that_did_grow_where_the_last_doesn't,_if_ten_or_more": {"100 °C": 14}, "at_400_°C_where_the_cycles_give_no_growth": {"left_on_each_nm2": {"O*": 15, "SiO*": 5.4, "Si*": 1.0}, "most_limiting_step": "The face is still slowly filling with O, of which the doses remove less than they bring."}}, "r²SCAN+rVV10": {"outcomes": {"50 to 650 °C": "no growth of MoSi2, with solid SiO2 favoured"}, "°C": [100, 150, 200, 250, 300, 350, 400], "Mo in a cycle": [0.015, 0, 0, 0.0066, 0, 0, 0], "Si in a cycle": [0.031, 0, 0, 0.013, 0, 0, 0], "Mo from the precursor alone": [0.0056, 0.014, 0, 0, 0, 0, 0], "still_changing_in_the_last_cycle": "125 °C", "earlier_cycles_that_did_grow_where_the_last_doesn't,_if_ten_or_more": {"150 °C": 10}, "at_400_°C_where_the_cycles_give_no_growth": {"left_on_each_nm2": {"O*": 15, "SiO*": 5.6, "Si*": 0.28}}}, "optB88-vdW": {"outcomes": {"50 to 575 °C": "no growth of MoSi2, with solid SiO2 favoured", "600 to 650 °C": "self-limited growth, with solid SiO2 favoured"}, "°C": [100, 150, 200, 250, 300, 350, 400], "Mo in a cycle": [0, 0, 0.019, 0, 0, 0, 0], "Si in a cycle": [0, 0, 0.038, 0, 0, 0, 0], "Mo from the precursor alone": [0.017, 0, 0, 0, 0, 0, 0], "still_changing_in_the_last_cycle": "75 and 125 °C", "earlier_cycles_that_did_grow_where_the_last_doesn't,_if_ten_or_more": {"100 °C": 15}, "at_400_°C_where_the_cycles_give_no_growth": {"left_on_each_nm2": {"O*": 15, "SiO*": 5.4, "Si*": 0.89}}}, "RPBE": {"outcomes": {"50 to 425 °C": "no growth of MoSi2, with solid SiO2 favoured", "450 to 525 °C": "self-limited growth, off the film's composition, with solid SiO2 favoured", "550 to 600 °C": "no growth of MoSi2, with solid SiO2 favoured", "625 °C": "no growth of MoSi2, with solid SiO2 favoured; a dose converts or removes nearly all of the main solid within reach, so the amounts may depend on that assumed depth", "650 °C": "etching; a dose converts or removes nearly all of the main solid within reach, so the amounts may depend on that assumed depth"}, "°C": [100, 150, 200, 250, 300, 350, 400], "Mo in a cycle": [0.016, 0, 0, 0, 0, 0, 0.03], "Si in a cycle": [-0.0089, 0, 0, 0.0057, 0.024, 0.088, 0.059], "Mo from the precursor alone": [0.013, 0, 0, 0, 0, 0, 0], "still_changing_in_the_last_cycle": "100, 300 and 375 to 400 °C", "earlier_cycles_that_did_grow_where_the_last_doesn't,_if_ten_or_more": {"125 °C": 12}, "at_400_°C_where_the_cycles_give_no_growth": {"left_on_each_nm2": {"O*": 13, "SiO*": 1.6, "H*": 0.14}, "most_limiting_step": "SiO* → SiO(g), in the dose and purge of Si2H6. Its barrier on the bare face is 1.97 eV. Made ten times faster both ways, it raises the growth a few cycles later from 0.028 to 0.17, the most of 1 tried that pile up no residue. Over the last 20 of 200 more cycles the mean growth is 0.084 with that haste, and 0.021 without. The gas's vapour pressure may be what limits it."}}, "rev-vdW-DF2, if every adsorbate crowds every other": {"50 to 650 °C": "no growth of MoSi2, with solid SiO2 favoured"}, "rev-vdW-DF2, if a metal atom can join or leave the film with one halogen, as at a kink": {"50 to 550 °C": "no growth of MoSi2, with solid SiO2 favoured", "575 to 625 °C": "self-limited growth, with solid SiO2 favoured", "650 °C": "self-limited growth, with solid SiO2 favoured; a dose converts or removes nearly all of the main solid within reach, so the amounts may depend on that assumed depth"}}, "one_simulated_cycle": {"about": "Cycle 8 of rev-vdW-DF2's simulation at 575 °C, on each nm². Only the largest amounts are given.", "doses": [{"dose": "MoO2Cl2", "gases_given_off_less_taken_up": {"MoO2Cl2(g)": -0.26, "SiCl2(g)": 0.24, "SiO(g)": 0.15, "MoO2Cl(g)": 0.012, "MoOCl2(g)": 0.011}, "left_after_its_purge": {"O*": 15, "SiO*": 5.5}, "change_in_solids": {"MoSi2(s)": 0.15}}, {"dose": "Si2H6", "gases_given_off_less_taken_up": {"H2(g)": 1.8, "Si2H6(g)": -0.59, "SiO(g)": 0.32}, "left_after_its_purge": {"O*": 14, "SiO*": 5.3, "Si*": 0.95}, "change_in_solids": {"MoSi2(s)": 0.084}}]}, "simulated_window_up_to_400_°C": {"rev-vdW-DF2": "none", "r²SCAN+rVV10": "none", "optB88-vdW": "none", "RPBE": "none", "agreement": "No functional has one.", "rev-vdW-DF2, if every adsorbate crowds every other": "none", "rev-vdW-DF2, if the steps whose tops weren't found have no barrier": "none", "rev-vdW-DF2, if a metal atom can join or leave the film with one halogen, as at a kink": "none"}}